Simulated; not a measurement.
{"formula": "Mg3Rh5Si6", "space_group": "Pmmn", "property": "plasma frequency and Fermi velocity", "method": {"name": "r²SCAN", "program": "The DFT code and BoltzTraP2 26.3.1", "known_error": "In our tests on 28 metals, its plasma frequencies missed the measured ones by 13% in the median and were mostly too high, most of all in the magnets Fe and FeSn, at 1.7 and 2.6 times the measured."}, "notes": ["BoltzTraP2 interpolated the bands from 630 irreducible k-points. The sums over the Fermi surface are at 300 K, without spin–orbit coupling. The plasma frequency is Drude's, unscreened. All electrons are taken to have one mean free path λ, which isn't calculated. Correlations that make electrons heavier are left out."], "caution": "The crystal's structure or ground state is in some doubt; see the notes after the results.", "values": {"plasma_frequency_eV": 3.7, "rms_fermi_velocity_1e5_m_per_s": 6.08, "resistivity_times_mean_free_path_1e-16_ohm_m2": 23.6, "lowest_plasma_frequency_eV": 1.36, "highest_plasma_frequency_eV": 5.6, "resistivity_times_mean_free_path_along_best_axis_1e-16_ohm_m2": 11.2, "resistivity_times_mean_free_path_along_worst_axis_1e-16_ohm_m2": 121}, "structure": {"origin_choice": 2, "cell": {"a": 3.78, "b": 11.859, "c": 9.322}, "sites": [["Mg", "2a", 0.25, 0.25, 0.1941], ["Mg", "4e", 0.25, 0.5534, 0.2567], ["Rh", "2a", 0.25, 0.25, 0.6633], ["Rh", "4e", 0.25, 0.133, 0.9302], ["Rh", "4e", 0.25, 0.5932, 0.6534], ["Si", "2b", 0.25, 0.75, 0.1177], ["Si", "2b", 0.25, 0.75, 0.4938], ["Si", "4e", 0.25, 0.0859, 0.5058], ["Si", "4e", 0.25, 0.5672, 0.9265]], "relaxed_in": "r²SCAN", "starting_structure": "a calculated one from the Alexandria database"}, "ground_state": {"method": "r²SCAN", "program": "dft", "energy_above_hull_meV_per_atom": 92, "magnetic_order": "none"}, "notes_on_the_results": {"notes": ["The plasma frequency is 5.60 eV along a, 2.81 along b and 1.36 along c, with a root mean square of 3.70. On their own k-mesh, these sums have 0.21 states per eV and atom at the Fermi level.", "The resistivity times λ is 11.2 × 10⁻¹⁶ Ω m² along a, 33.4 along b and 121 along c, with a harmonic mean of 23.6.", "The remaining notes are on the crystal's structure and ground state.", "Started from a learned potential's guess instead, DFT relaxes the crystal into another form, with space group Pmmn and 14.50 Å³ per atom, which is 6 meV per atom lower, and which the energy above the hull doesn't count."]}, "run_times": {"this_property": ["r²SCAN single point with band energies, 7 runs (28 atoms, 126 k-points): from 33 s (bands at 44 k-points) to 2.8 min (bands at 250 k-points) on 16 vCPUs (Intel Xeon), summing to 10 min.", "BoltzTraP2, band interpolation and Boltzmann transport, 4 runs (28 atoms, 13 bands): from 2 s (99 irreducible k-points) to 5 s (630 irreducible k-points) on 4 vCPUs (AMD EPYC), summing to 13 s.", "Together these used 2.8 vCPU-hours."]}}